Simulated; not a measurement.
{"formula": "NaAg2US4", "space_group": "I-4m2", "property": "magnetic ground state among collinear orders", "method": {"name": "r²SCAN", "program": "dft", "known_error": "On compounds of Ce, Yb and the actinides in our tests, it told rightly whether a magnet has a net moment or is an antiferromagnet in 29 of 41, and gave moments to 30 of 43 that have no magnetic order. Its competing phases and elements may have used any of our builds. Put on one zero, their energies agreed within 0.13 meV per atom in nine of ten, but about one magnetic run in fifty ended in another state."}, "notes": ["The moments are spins alone, and a site's is that within a sphere whose radius is about 0.4 of its atom's shortest bond.", "A label such as S1 counts that element's sites, in the structure's order.", "The values with spin–orbit coupling rest on a further run, with no atom moved and the spins started along c. All the others leave it out. A small change in an actinide's spin doesn't show that the coupling matters little.", "A partly filled 5f shell has several states in r²SCAN, and a calculation can end in one that is up to 0.1 eV per atom above the lowest, with another gap and another ranking of the magnetic orders.", "The moments on uranium are the spins alone, without the orbital moment, which opposes the spin and is usually as large or larger. The real moments on uranium, and their order, may be quite different, or they may vanish.", "r²SCAN puts the filled 5f levels of uranium too high and the empty ones too low, which can close a gap.", "r²SCAN can give a metal moments that are too large, or that the real one lacks, and can choose the wrong order."], "caution": "Some of these results are doubtful; see the notes after them.", "structure": {"cell": {"a": 5.416, "c": 11.267}, "sites": [["Na", "2a", 0, 0, 0], ["Ag", "2b", 0, 0, 0.5], ["Ag", "2c", 0, 0.5, 0.25], ["U", "2d", 0, 0.5, 0.75], ["S", "4e", 0, 0, 0.2472], ["S", "4f", 0, 0.5, 0.5235]], "relaxed_in": "r²SCAN", "starting_structure": "a calculated one from the Alexandria database"}, "values": {"magnetic_order": "antiferromagnetic", "kind_of_order_is_decided_in_this_method": false, "net_moment_μB_per_formula_unit": 0.0, "site_moments_μB": {"U": [1.3, -1.3], "S1": [0.07, -0.07], "S2": [0.07, -0.07]}, "with_spin_orbit": {"sizes_of_spin_moments_μB": {"U": 1.2}}, "without_it_on_the_same_k_points": {"sizes_of_spin_moments_μB": {"U": 1.31}}, "list_of_orders": [{"order": "the ground state's order (spins opposed in none of the U–U pairs at 5.42 Å and all at 6.81 Å)", "energy_meV_per_magnetic_atom": -4.1}, {"order": "parallel spins", "energy_meV_per_magnetic_atom": 0}, {"order": "spins opposed in half of the U–U pairs at 5.42 Å and half at 6.81 Å", "energy_meV_per_magnetic_atom": 4.6}, {"order": "spins opposed in all of the U–U pairs at 5.42 Å and half at 6.81 Å", "energy_meV_per_magnetic_atom": 9.1}]}, "ground_state": {"method": "r²SCAN", "program": "dft", "energy_above_hull_meV_per_atom": 26}, "notes_on_the_results": {"notes": ["By their coarse meshes of k-points, the list's energies can be several meV off.", "The magnetic order is undecided, since the lowest states are too close to rank with confidence. One of them has a net moment of 1.0 μB per formula unit, and the values are for another. Spins are parallel out to 5.42 Å, and opposed in all of the U–U pairs at 6.81 Å and in none at 7.66 Å. The spins form alternating (001) layers, 5.6 Å apart. The pairs that S bridges at over 140° are U–S–U at 5.42 Å (179°), all parallel.", "This is the lowest state found from five collinear starts. The list's distances and energies, per U, are from rougher runs with fewer k-points, on the structure relaxed from parallel spins. With the full k-points, and relaxed only where that promised a gain, this state lies 3.6 meV per U below parallel spins. Relaxing this order promised next to no gain, so its structure is the one to which the parallel start relaxed. The list leaves out the state without moments, which lies at +739.", "The ground state's bands, in r²SCAN, touch or overlap only slightly, and that functional can close a real gap.", "Spin–orbit coupling takes the ground state's density of states at the Fermi level from 0.08 to 0.13 per eV per atom."]}}